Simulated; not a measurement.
{"formula": "Sr2Co3O8", "space_group": "P-1", "property": "dielectric response", "method": {"name": "r²SCAN+U (U = 2.3 eV on Co) finite displacements for the vibrations and the Born charges, by forces and Berry phases, and HSE06 perturbation theory for the electronic permittivity, at 0 K, in its magnetic order and averaged over that order's domains", "program": "dft", "known_error": "In our tests of this method on magnetic insulators in which HSE06 gave a value, most of them with a U, the electronic permittivity was typically 5% from the measured one (12 crystals, whose mean errors reached 10%), and the static one typically 7% (15, many measured at room temperature, whose mean errors reached 21%)."}, "notes": ["Perturbation theory here doesn't take r²SCAN with spin, so the electronic permittivity is HSE06's, on the same structure.", "The indices and the reflectance, at normal incidence, hold well below the gap and above the vibrations, and the polarisability is by Clausius and Mossotti's relation. A single permittivity is a mean over directions, and the single index and the reflectance follow from the mean electronic permittivity. The principal indices are listed lowest first, and the birefringence is their spread.", "Tensors have x along a and y in the plane of a and b, and a Born tensor is that of the atom at its site's listed position, with a row for each direction of the field. An element's sites are numbered in the structure's order.", "The listed frequencies are harmonic, at Γ and transverse, with each degenerate set given once. Stability away from Γ wasn't calculated.", "The remaining notes are on the crystal's structure and ground state.", "In our tests on oxides, the gap in r²SCAN with a U missed measured ones by 0.5 eV on average, and was about as often too wide as too narrow.", "r²SCAN+U can choose the wrong magnetic order, or give one to a crystal that really has none.", "With a U, an order of the d orbitals can distort a crystal far more than it really does."], "caution": "Some of these results are doubtful; see the notes after them.", "structure": {"cell": {"a": 4.981, "b": 5.789, "c": 6.341, "alpha": 115.2, "beta": 106.97, "gamma": 90.52}, "sites": [["Sr", "2i", 0.1788, 0.7202, 0.4477], ["Co", "1a", 0, 0, 0], ["Co", "2i", 0.4961, 0.2542, 1], ["O", "2i", 0.1101, 0.6929, 0.8268], ["O", "2i", 0.1257, 0.1282, 0.8154], ["O", "2i", 0.3981, 0.0813, 0.1831], ["O", "2i", 0.4771, 0.5818, 0.1985]], "relaxed_in": "r²SCAN+U (U = 2.3 eV on Co)", "starting_structure": "a guess, made by putting other elements into another crystal's structure, and relaxing or resizing it with learned potentials"}, "values": {"static_permittivity": 11.9, "electronic_permittivity": 5.83, "ionic_permittivity": 6.1, "refractive_index": 2.41, "principal_refractive_indices": [1.977, 2.58, 2.633], "birefringence": 0.656, "reflectance_below_the_gap": 0.172, "electronic_polarisability_Å3_per_formula_unit": 23.0, "static_permittivity_tensor": [[12.8, 0.3, -0.35], [0.3, 14.0, 0.76], [-0.35, 0.76, 8.97]], "electronic_permittivity_tensor": [[6.66, 0.02, 0.03], [0.02, 6.91, 0.27], [0.03, 0.27, 3.93]], "born_charges_e": [{"site": "Sr", "mean": 2.79, "tensor": [[2.23, -0.07, 0.15], [-0.07, 2.24, 0.27], [0.02, 0.02, 3.9]]}, {"site": "Co1", "mean": 3.52, "tensor": [[5.76, -0.11, -2.29], [0.01, 3.58, -0.21], [-0.85, 0.3, 1.22]]}, {"site": "Co2", "mean": 3.25, "tensor": [[3.74, 0.02, 0.94], [0.07, 4.74, 0.41], [0.34, 0.35, 1.28]]}, {"site": "O1", "mean": -1.94, "tensor": [[-2.51, 0.68, 0.21], [0.43, -1.75, -0.67], [-0.07, -0.52, -1.55]]}, {"site": "O2", "mean": -2.03, "tensor": [[-2.84, -0.67, -0.4], [-0.59, -1.62, 0.5], [-0.39, 0.28, -1.62]]}, {"site": "O3", "mean": -1.96, "tensor": [[-2.22, -0.02, -0.3], [-0.03, -2.43, 0.08], [-0.09, -0.02, -1.23]]}, {"site": "O4", "mean": -1.87, "tensor": [[-1.27, 0.12, 0.55], [0.18, -2.97, -0.48], [0.62, -0.26, -1.38]]}], "infrared_active_frequencies_cm-1": [130, 153, 187, 259, 290, 334, 341, 396, 420, 442, 459, 510, 536, 564, 595, 607, 645, 656], "permittivity_that_each_adds": [0.65, 0.28, 1.13, 0.32, 0.16, 0.06, 0.13, 0.49, 0.03, 0.47, 0.21, 0.72, 0.71, 0.2, 0.17, 0.09, 0.03, 0.26], "other_optical_frequencies_cm-1": [144, 148, 157, 227, 279, 285, 330, 388, 402, 432, 440, 497, 516, 549, 568, 595, 638, 679], "highest_polar_longitudinal_frequency_cm-1": 728}, "ground_state": {"method": "r²SCAN+U", "program": "dft", "energy_above_hull_meV_per_atom": 70, "magnetic_order": "ferrimagnetic", "kind_of_order_is_decided_in_this_method": false}, "notes_on_the_results": {"notes": ["Of the 6.10 that the ions add to the mean permittivity, 1.13 comes from the vibration at 187 cm⁻¹ (kinetic energy 49% Sr, 32% O and 19% Co), 0.72 from that at 510 cm⁻¹ (80% O and 20% Co) and 0.71 from that at 536 cm⁻¹ (85% O and 15% Co). The lowest vibration that adds 0.1 or more is at 130 cm⁻¹ (59% Sr, 27% Co and 14% O), and adds 0.65. The polar vibrations' mean frequency, weighted by what each adds and taken over inverse squares, is 241 cm⁻¹.", "The lowest optical vibration's kinetic energy is 59% Sr, 27% Co and 14% O, and the highest one's 97% O.", "Where the gap without exact exchange is narrow or closed, as it is here, HSE06's electronic permittivity can be far off.", "The structure's symmetry forbids piezoelectricity.", "For comparison, the crystal was relaxed again and calculated wholly in PBEsol, with a U of 3.32 eV on Co. Its volume there is 1.2% smaller. Its gap on the k-mesh is then 0.95 eV. That gives a mean electronic permittivity of 7.55 and a static one of 13.5, with the lowest vibration at 129 cm⁻¹. That relaxation, and any run in PBEsol with phonons or Berry phases, count in this record's times, but not in its values.", "The remaining notes are on the crystal's structure and ground state.", "The crystal's relaxation began in space group C2/m with 13 atoms in the primitive cell, and didn't keep that symmetry.", "Learned potentials relaxed some other structures of this formula and put them higher, and DFT didn't calculate them, so one may still be lower.", "The magnetic order is undecided, since the lowest states are too close to rank with confidence.", "The gap depends on the order: in r²SCAN+U and on the same k-points, another state, with opposed spins and no net moment, has a gap that is 0.11 eV wider."]}, "run_times": {"this_property": ["r²SCAN+U finite-difference Γ-point phonons with their ground state (13 atoms, 112 k-points, spin-polarised): 9.2 min on 16 vCPUs (AMD EPYC).", "r²SCAN+U single point with Berry-phase polarisation, 79 runs (13 atoms, 150 k-points, spin-polarised): 10 to 48 s each on 16 vCPUs, summing to 30 min.", "HSE06 single point (13 atoms, 36 k-points, spin-polarised): 4.3 min on 16 vCPUs (AMD EPYC).", "HSE06 DFPT permittivity and Born charges with their ground state (13 atoms, 36 k-points, further k-points of its own for the field's response, spin-polarised): 6.4 min on 16 vCPUs (AMD EPYC).", "PBEsol+U single point, 4 runs (13 atoms, spin-polarised): from 13 s (36 k-points, light settings) to 38 s (64 k-points) on 4 vCPUs (Intel Xeon), summing to 78 s.", "PBEsol+U single point (13 atoms, 288 k-points, spin-polarised): 26 s on 16 vCPUs (AMD EPYC).", "PBEsol+U search for the lowest filling of the orbitals, 2 runs (13 atoms, 3×3×3 k-mesh, spin-polarised, light settings): 22 to 40 s each on 4 vCPUs (Intel Xeon).", "PBEsol+U relaxation, 3 runs (13 atoms, spin-polarised): from 19 s (150 k-points, 3 steps) to 36 s (150 k-points, 8 steps) on 16 vCPUs, summing to 90 s.", "PBEsol+U single point with band energies, 3 runs (13 atoms, 288 k-points, spin-polarised): from 25 s (bands at 59 k-points) to 57 s (bands at 446 k-points) on 16 vCPUs, summing to 2.3 min.", "PBEsol+U DFPT Γ-point phonons, permittivity and Born charges with their ground state (13 atoms, 150 k-points, further k-points of its own for the field's response, spin-polarised): 2.5 min on 16 vCPUs (AMD EPYC).", "Together these used 15 vCPU-hours."]}}